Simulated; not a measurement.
{"formula": "Cs2PbHgF6", "space_group": "Fm-3m", "property": "relaxed structure and formation energy", "method": {"name": "r²SCAN", "program": "dft", "known_error": "On oxides and halides in our tests, it missed measured formation enthalpies by 0.07 eV per atom and volumes by 1% on average. Its competing phases and elements may have used any of our builds. Put on one zero, their energies agreed within 0.13 meV per atom in nine of ten, but about one magnetic run in fifty ended in another state."}, "notes": ["A learned potential took the relaxation's first steps, and DFT finished it. No distortion of lower symmetry was looked for, except any that an order of spins or orbitals brings, so the crystal may be unstable against one.", "The values with spin–orbit coupling rest on a further run, with no atom moved. All the others leave it out. In our tests on four compounds of Pb, formation energies lay 0.12 eV per atom below measured enthalpies on average without the coupling, and 0.03 below with it.", "The hull is built from a list of measured and predicted phases of these elements, in the same method. Most of those were relaxed by a learned potential and then loosely by DFT, which in a few left the potential's cell as it was.", "Without spin–orbit coupling, which lowers free atoms of Tl, Pb, Bi and Po, the cohesive energy is too high.", "The formation energy is relative to bcc Cs, fcc Pb, solid Hg and F₂ molecules.", "Our list of phases has no other structure of this formula, so none was compared.", "Without spin–orbit coupling, the gap in r²SCAN of a halide of Tl or Pb is typically about 10% too narrow.", "With spin–orbit coupling a gap in r²SCAN is usually too narrow, so it needn't be nearer the real one than the gap without."], "values": {"formation_energy_eV_per_atom": -2.454, "energy_above_hull_meV_per_atom": 3, "cohesive_energy_eV_per_atom": 3.45, "band_gap_eV": 2.55, "gap_is_direct": false, "least_direct_gap_eV": 3.26, "density_g_per_cm3": 6.28, "volume_Å3_per_atom": 20.83, "magnetic_order": "none", "formation_energy_with_spin_orbit_eV_per_atom": -2.412, "band_gap_with_spin_orbit_eV": 2.42, "least_direct_gap_with_spin_orbit_eV": 3.17, "dimensions_of_bonding": 3, "is_polar": false, "nearest_neighbours_Å": {"Hg–F": 2.3, "Pb–F": 2.4, "Cs–F": 3.33}, "neighbours": {"Cs": "12 F at 3.33 Å [CsF₁₂ cuboctahedron]", "Pb": "6 F at 2.40 Å [PbF₆ octahedron]", "Hg": "6 F at 2.30 Å [HgF₆ octahedron]", "F": "1 Hg at 2.30 Å, 1 Pb at 2.40 Å (Hg–F–Pb 180°) and 4 Cs at 3.33 Å"}, "lowest_mixture_of_other_formulas": [{"formula": "Cs3PbHg2F9", "space_group": "P-3m1", "share_of_atoms": 0.75, "formation_energy_eV_per_atom": -2.373, "structure_is_from": "Alexandria"}, {"formula": "CsPbF3", "space_group": "Pnma", "share_of_atoms": 0.25, "formation_energy_eV_per_atom": -2.709, "structure_is_by_analogy": true}], "energy_above_that_mixture_meV_per_atom": 3}, "structure": {"cell": {"a": 9.41}, "sites": [["Cs", "8c", 0.25, 0.25, 0.25], ["Pb", "4a", 0, 0, 0], ["Hg", "4b", 0.5, 0.5, 0.5], ["F", "24e", 0.2555, 0, 0]], "relaxed_in": "r²SCAN", "before_relaxation": {"source": "a calculated one from the Open Quantum Materials Database", "space_group": "Fm-3m", "cell": {"a": 9.184}, "sites": [["Cs", "8c", 0.25, 0.25, 0.25], ["Pb", "4a", 0, 0, 0], ["Hg", "4b", 0.5, 0.5, 0.5], ["F", "24e", 0.2539, 0, 0]]}}, "notes_on_the_results": {"notes": ["Through its 6 F, Pb shares corners with 6 Hg. Through its 6 F, Hg shares corners with 6 Pb. That count leaves out Cs.", "The relaxed crystal is itself among the listed phases, one from OQMD.", "No moments survive from a start with parallel spins.", "The band gap is indirect, from X to L. The least direct gap lies at a point near k = (0.9, 0.52, 0.05). Here k is in the reciprocal axes of the conventional cell."]}, "run_times": {"relaxation_and_ground_state": ["The learned potential PET-MAD, first guess at the structure, which DFT may not use (10 atoms): 13 s on 4 vCPUs (Intel Xeon).", "r²SCAN single point, 3 runs (10 atoms): from 4 s (3×3×3 k-mesh) to 10 s (6×6×6 k-mesh) on 4 vCPUs, summing to 22 s.", "r²SCAN relaxation (10 atoms, 4×4×4 k-mesh, 4 steps): 7 s on 4 vCPUs (AMD EPYC).", "r²SCAN single point with band energies, 2 runs (10 atoms, 4×4×4 k-mesh): 6 s (bands at 33 k-points) and 19 s (bands at 32 k-points) on 4 vCPUs.", "r²SCAN+SOC single point with band energies (10 atoms, 3×3×3 k-mesh, bands at 10 k-points): 8 s on 4 vCPUs (AMD EPYC).", "r²SCAN+SOC single point with band energies (10 atoms, 3×3×3 k-mesh, with a search for the band edges over many further k-points): 9 s on 16 vCPUs (Intel Xeon).", "Together these used 7.4 vCPU-minutes."]}}